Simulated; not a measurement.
{"formula": "VPd2Pt9", "space_group": "P4/mmm", "property": "orbital make-up of the electronic states", "method": {"name": "r²SCAN, with Löwdin's projections of the states", "program": "our DFT code", "known_error": "In our tests on 61 crystals, our DFT code and VASP agreed within 0.05 eV on a centre and 1 point on a share nine times in ten, but another choice of orbitals often changes a share by 10 to 60% of itself, and typically moves a centre by 0.1 eV, or by 0.3 for an early metal's d and 0.7 for a metal's p."}, "notes": ["Our DFT code projects the states on free atoms' orbitals, made orthogonal by Löwdin's method, and our own script averages over energy, so counts and shares are approximate.", "A shell's centre is the mean energy of the middle 80% of its filled states, over all its element's atoms, and its marks are the means around their 10% and 90% points. Its count includes its share of the bonds, so a formally empty shell has one too.", "Energies are from the Fermi level, and states are counted down to −12 eV, or −17 for V 3d. A shell may have gaps between its marks, so its centre is a mean and needn't be a level. Weight in a distant band can pull a mark far out, and the centre too.", "Densities of states are of both spins, and are converged to about 5%, except beside narrow peaks and in dips. Those at the Fermi level are averaged over about 0.1 eV, so beside a steep edge they take in its tail.", "The rest of the states lies in shells that aren't named, such as most elements' outer s, or in no orbital, as between the atoms. Most metals' empty p shells aren't projected on, so their neighbours' counts and shares take in part of that weight.", "These states are calculated without spin–orbit coupling, which would split Pt 5d.", "The remaining notes are on the crystal's structure and ground state.", "r²SCAN can give a metal moments that are too large, or that the real one lacks, and can choose the wrong order."], "structure": {"cell": {"a": 3.906, "c": 11.807}, "sites": [["V", "1a", 0, 0, 0], ["Pd", "2g", 0, 0, 0.3322], ["Pt", "1c", 0.5, 0.5, 0], ["Pt", "2e", 0, 0.5, 0.5], ["Pt", "2h", 0.5, 0.5, 0.3296], ["Pt", "4i", 0, 0.5, 0.16]], "relaxed_in": "r²SCAN", "starting_structure": "a calculated one from the Alexandria database"}, "values": {"filled_shells": {"V 3d": {"electrons_per_atom": 3.7, "centre_eV": -2.42, "lower_mark_eV": -5.9, "upper_mark_eV": -0.3}, "Pd 4d": {"electrons_per_atom": 9.3, "centre_eV": -2.78, "lower_mark_eV": -5.5, "upper_mark_eV": -0.6}, "Pt 5d": {"electrons_per_atom": 8.9, "centre_eV": -3.53, "lower_mark_eV": -6.1, "upper_mark_eV": -0.8}}, "states_at_the_fermi_level_per_eV_per_atom": 1.28, "mean_states_per_eV_per_atom_in_ranges_from_the_fermi_level": {"−1.5 to 0 eV": 1.22, "−0.3 to 0 eV": 1.45, "0 to 0.3 eV": 1.11, "0 to 1.5 eV": 0.65}, "shares_at_the_fermi_level_percent": {"Pt 5d": 71, "Pd 4d": 14, "V 3d": 10, "the rest": 5}, "states_at_the_fermi_level_per_eV_per_atom_of_its_element": {"V 3d": 1.55, "Pd 4d": 1.08, "Pt 5d": 1.21}}, "ground_state": {"method": "r²SCAN", "program": "our DFT code", "energy_above_hull_meV_per_atom": 9, "magnetic_order": "ferromagnetic"}, "notes_on_the_results": {"notes": ["Within 1.5 eV of the Fermi level the density of states, per eV and atom and averaged over about 0.1 eV, is highest (1.50) at −0.25 eV. Within 1.5 eV of the Fermi level it is lowest (0.39) at +0.85 eV."]}, "run_times": {"this_property": ["Our DFT code, r²SCAN single point with density of states, 2 runs (12 atoms, 1,734-point k-mesh for the density of states, spin-polarised): 54 s (243 k-points) and 3.0 min (980 k-points) on 16 vCPUs."]}}